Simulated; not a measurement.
{"formula": "Cs2HgF4", "space_group": "I4/mmm", "property": "electric field gradients and quadrupole couplings", "method": {"name": "r²SCAN", "program": "dft", "known_error": "These runs use's own PAW data, which differ from the ground state's."}, "notes": ["The gradients are for atoms at rest. Vzz is the tensor's principal value of largest size. A coupling is the size of eQVzz/h, for the isotope's tabulated quadrupole moment Q (Stone, IAEA, INDC(NDS)-0833, 2021). A site's number counts its element's sites in the structure's order.", "Spin–orbit coupling is left out, which can move the gradients at and beside Hg. In our tests it moved some heavy elements' by next to nothing, and Bi's in Bi₂Se₃ by over half.", "We haven't compared a gradient at Hg with measurement, so the known error doesn't cover it.", "The remaining notes are on the crystal's structure and ground state.", "The gap of a halide in r²SCAN is typically 25 to 35% too narrow, by our tests.", "With spin–orbit coupling a gap in r²SCAN is usually too narrow, so it needn't be nearer the real one than the gap without."], "values": {"sites": {"Cs": {"Vzz_1e21_V_per_m2": -3.17, "asymmetry": 0.0, "isotope": "133Cs", "quadrupole_coupling_size_MHz": 0.263, "highest_NQR_line_MHz": 0.056}, "Hg": {"Vzz_1e21_V_per_m2": -12.0, "asymmetry": 0.0, "Vzz_axis": "along c (towards a neighbouring F)", "isotope": "201Hg", "quadrupole_coupling_size_MHz": 113, "highest_NQR_line_MHz": 56.4}, "F1": {"Vzz_1e21_V_per_m2": 9.9, "asymmetry": 0.05}, "F2": {"Vzz_1e21_V_per_m2": 8.01, "asymmetry": 0.0}}}, "structure": {"cell": {"a": 4.646, "c": 14.506}, "sites": [["Cs", "4e", 0, 0, 0.3569], ["Hg", "2a", 0, 0, 0], ["F", "4c", 0, 0.5, 0], ["F", "4e", 0, 0, 0.1545]], "relaxed_in": "r²SCAN", "starting_structure": "a calculated one from the Materials Project"}, "ground_state": {"method": "r²SCAN", "program": "dft", "energy_above_hull_meV_per_atom": 0, "magnetic_order": "none"}, "run_times": {"this_property": ["r²SCAN single point with electric field gradients (7 atoms, 243 k-points): 13 s on 4 vCPUs (Intel Xeon)."]}}